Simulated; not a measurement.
{"material": "amorphous SiO₂/largely crystalline HfO₂ with an oxide layer of 75% Be and 25% Th", "family": "dipole layers between amorphous silica and largely crystalline hafnia", "design": {"dopant": "Be", "codopant": "Th", "share": 25}, "added_cations_1e14_per_cm2": {"Be": 5.44, "Th": 1.81}, "method": "Learned potentials made this structure. NEP89 quenched the two films, and PET-MAD relaxed them, and then, with every mass set to 25 u, melted the middle of the stack at 5000 K, held it at 3200 K for 4.5 ps, cooled it to 1400 K in 9 ps and then to 100 K, and relaxed it. r²SCAN at 500 eV (PAW, Γ point, dipole correction) then relaxed it for up to 12 steps, towards 0.12 eV/Å. Atoms tagged 0 stayed where the potentials put them, and those tagged 2 moved as one body. The undoped stacks' and crystalline oxides' values were calculated beforehand in the DFT code, with the same PAW files. A threshold shift is the vacuum step of a blank, which is the same stack with a layer of HfO₂, less this stack's.", "check_against_measurements": "This method missed its check: for six elements, differences between mean shifts were 0.32 V off, where 0.25 was allowed and predicting no change gives 0.44. That supports a large change's direction, and not its size. The other quantities are unchecked. No measured shift was compared for Be. No measured shift was compared for Th.", "limits": "There is no silicon channel, gate metal or fixed charge, and the layer was put at the interface by hand. The potentials have no explicit long-range electrostatics. PET-MAD's energies favour large dipoles more than r²SCAN's do, so it probably exaggerates differences between layers. The slab's free faces can set its gap. The melt's height is fixed by an assumed volume for each oxide, which the added thickness mostly repeats.", "note": "This is one small glass. Its step scatters from glass to glass by 0.6 to 1.2 V, depending on the layer, so only the mean of many is a prediction. A state's shares are as the DFT code divides it among the atoms, and another division would give other shares.", "zero_of_the_shifts": "The blank only adds HfO₂ to HfO₂, which should shift nothing, yet its vacuum step lies 0.26 ± 0.05 V from that of the stack with no layer, for an unknown cause. So the zero of these shifts is unsure by about that much, and those from the blank were mostly more negative than the measured ones. This layer's mean shift is negative from the blank and positive from the stack with no layer, so the calculation doesn't show which way it moves a threshold.", "threshold_shift_of_all_cells_V": {"mean": -0.109, "standard_error": 0.065, "cells": 127, "mean_from_the_stack_with_no_layer": 0.157}, "r2SCAN": {"vacuum_step_hafnia_less_silica_eV": -0.117, "slab_gap_eV": 4.215, "highest_filled_state_shares": {"O": 0.96, "Si": 0.0, "Hf": 0.04, "Be": 0.0, "Th": 0.0}, "lowest_empty_state_shares": {"O": 0.65, "Si": 0.28, "Hf": 0.05, "Be": 0.01, "Th": 0.02}, "threshold_shift_V": -1.674, "largest_force_left_eV_per_angstrom": 0.045, "dopants": {"Be": {"effective_coordination_number": 3.14, "oxygen_bond_angstrom": 1.578, "share_of_its_oxygens_on_Si": 0.25, "share_of_its_oxygens_on_Hf": 0.69}, "Th": {"effective_coordination_number": 5.88, "oxygen_bond_angstrom": 2.372, "share_of_its_oxygens_on_Si": 0.31, "share_of_its_oxygens_on_Hf": 0.69}}, "Si_O_Si_bridges": 43, "oxygens_on_one_Si": 9, "O_O_bonds": 0}, "structure_from_the_learned_potentials": {"cell_angstrom": [10.5, 10.5, 28.0], "elements": "O O Si O Si O Si O O O O Si O Si O O Si O O O O O O Si O O O O Si O O O Si Si Si O O Si O O Si O Si O O Si Si O O Si O Si Si O Si Si O O O O O O O O O O O Si O O Si Si Hf O O Hf O Hf Hf O O O O O O Hf O Hf O O O O O Hf Hf O Hf Hf O O Hf Hf O O Hf Hf Hf O O Hf O Hf O O O O O O Hf Hf O O O Hf O Hf O O O O O O O O O O O O Hf O O O Hf Hf O Be Th O Th O O O O Be Be O O Be O Be Be O", "tags": "111000110001001010101111110011110111101001001100010100001011100110110101222222112212222211212222122111211211212111222212121211211121111121121121111111111111111111", "positions_angstrom": [[7.376, 3.222, 10.56], [3.044, 5.359, 10.071], [1.606, 5.922, 10.612], [10.055, 2.446, 9.014], [4.059, 4.326, 6.064], [10.076, 6.903, 7.856], [2.315, 7.829, 12.606], [7.79, 1.496, 12.424], [9.13, 8.247, 5.977], [6.52, 6.773, 7.819], [8.006, 0.011, 5.909], [4.45, 9.023, 10.801], [5.602, 4.932, 5.998], [1.937, 6.441, 5.756], [1.299, 7.307, 9.79], [5.473, 0.71, 6.646], [6.682, 3.923, 14.673], [7.048, 4.171, 8.051], [5.399, 2.062, 16.838], [9.766, 10.467, 7.762], [8.744, 0.33, 10.16], [5.652, 8.038, 10.161], [3.797, 9.691, 9.486], [3.002, 0.653, 9.441], [4.882, 3.544, 9.466], [9.174, 3.685, 12.657], [3.003, 5.303, 5.218], [2.064, 6.485, 7.381], [8.667, 0.234, 11.766], [9.761, 4.164, 16.065], [2.105, 3.108, 9.289], [7.398, 5.315, 15.226], [3.913, 1.186, 6.49], [6.749, 6.838, 11.009], [6.41, 4.056, 9.566], [4.924, 10.187, 11.822], [1.732, 6.365, 12.179], [9.46, 9.825, 6.272], [6.283, 5.5, 10.299], [7.665, 1.368, 8.104], [1.809, 9.397, 6.014], [7.889, 7.508, 10.006], [6.841, 5.403, 6.996], [6.835, 9.361, 8.023], [6.624, 6.822, 12.546], [0.651, 3.19, 10.063], [6.793, 7.977, 8.878], [0.389, 10.054, 5.488], [3.007, 0.001, 5.781], [3.983, 1.033, 12.088], [3.948, 2.685, 5.772], [3.392, 4.104, 9.099], [1.074, 7.456, 8.217], [0.328, 6.162, 5.451], [9.141, 1.09, 8.778], [9.542, 6.713, 6.329], [2.472, 0.6, 12.614], [3.537, 4.511, 7.545], [3.773, 1.546, 10.567], [4.612, 1.921, 13.228], [0.453, 4.826, 10.245], [3.166, 1.264, 7.936], [1.465, 8.93, 7.576], [0.738, 2.575, 11.536], [3.638, 7.956, 11.649], [2.218, 7.992, 5.252], [7.892, 9.552, 12.489], [7.765, 3.139, 12.154], [8.254, 5.712, 6.216], [1.54, 0.288, 10.122], [6.946, 0.243, 7.152], [1.211, 0.014, 11.73], [9.79, 8.741, 22.345], [2.786, 2.244, 20.776], [8.035, 4.648, 22.771], [8.039, 0.834, 21.256], [9.784, 2.246, 20.773], [4.537, 0.834, 21.259], [4.48, 5.375, 17.288], [8.165, 0.773, 18.968], [2.786, 7.492, 20.759], [1.038, 9.886, 22.777], [9.036, 9.015, 17.559], [8.041, 9.89, 22.777], [9.788, 4.964, 20.957], [6.288, 8.743, 22.349], [6.286, 10.218, 20.967], [1.04, 6.079, 21.239], [2.851, 8.159, 14.135], [10.392, 1.15, 16.874], [4.534, 9.889, 22.782], [0.94, 8.886, 18.792], [9.793, 7.492, 20.757], [2.788, 3.497, 22.357], [6.287, 3.5, 22.352], [8.036, 2.204, 22.728], [2.54, 2.836, 18.699], [9.786, 3.498, 22.355], [9.789, 10.218, 20.961], [2.813, 4.181, 16.971], [4.785, 0.174, 17.288], [8.253, 5.057, 17.292], [4.539, 2.202, 22.733], [5.461, 8.831, 14.169], [6.315, 7.036, 14.557], [1.038, 0.833, 21.255], [9.815, 2.152, 18.593], [5.107, 6.793, 16.065], [1.038, 7.443, 22.715], [9.834, 7.53, 18.738], [1.038, 4.642, 22.773], [1.06, 5.201, 16.005], [4.365, 3.736, 18.936], [1.886, 4.122, 14.614], [6.288, 4.965, 20.951], [8.041, 7.45, 22.71], [6.283, 2.245, 20.772], [2.79, 4.962, 20.959], [2.594, 7.592, 18.646], [8.039, 6.083, 21.237], [6.683, 10.112, 16.91], [4.539, 4.646, 22.773], [8.29, 6.187, 19.011], [2.788, 8.74, 22.347], [1.098, 1.107, 19.18], [9.722, 8.323, 15.675], [1.034, 2.199, 22.73], [4.23, 6.432, 18.945], [10.221, 0.368, 12.223], [5.125, 4.083, 15.135], [6.29, 7.495, 20.758], [9.207, 10.273, 15.008], [0.729, 3.593, 18.495], [3.304, 9.357, 17.874], [1.098, 9.175, 15.948], [8.209, 3.344, 18.362], [4.541, 7.449, 22.71], [7.842, 8.132, 15.007], [6.062, 2.757, 18.63], [2.788, 10.217, 20.963], [1.007, 6.355, 19.118], [4.772, 1.058, 19.123], [4.538, 6.081, 21.238], [1.457, 10.369, 17.544], [6.617, 3.876, 13.032], [7.95, 10.15, 17.87], [3.435, 2.594, 15.125], [7.698, 2.713, 15.103], [7.052, 10.428, 14.447], [10.308, 2.157, 14.344], [1.251, 8.928, 12.107], [2.374, 6.81, 16.714], [6.298, 4.641, 17.6], [4.029, 9.225, 14.557], [1.866, 7.798, 15.428], [2.765, 1.469, 17.19], [0.608, 6.934, 14.878], [9.264, 3.157, 14.971], [4.053, 0.05, 15.351], [10.082, 1.001, 15.334], [10.393, 2.727, 12.844], [9.732, 6.582, 16.92]]}, "structure_after_r2SCAN": {"cell_angstrom": [10.5, 10.5, 28.0], "elements": "O O Si O Si O Si O O O O Si O Si O O Si O O O O O O Si O O O O Si O O O Si Si Si O O Si O O Si O Si O O Si Si O O Si O Si Si O Si Si O O O O O O O O O O O Si O O Si Si Hf O O Hf O Hf Hf O O O O O O Hf O Hf O O O O O Hf Hf O Hf Hf O O Hf Hf O O Hf Hf Hf O O Hf O Hf O O O O O O Hf Hf O O O Hf O Hf O O O O O O O O O O O O Hf O O O Hf Hf O Be Th O Th O O O O Be Be O O Be O Be Be O", "tags": "111000110001001010101111110011110111101001001100010100001011100110110101222222112212222211212222122111211211212111222212121211211121111121121121111111111111111111", "positions_angstrom": [[7.356, 3.122, 10.48], [3.039, 5.339, 10.051], [1.591, 5.887, 10.574], [10.055, 2.446, 9.014], [4.059, 4.326, 6.064], [10.076, 6.903, 7.856], [2.299, 7.758, 12.542], [7.818, 1.448, 12.362], [9.13, 8.247, 5.977], [6.52, 6.773, 7.819], [8.006, 0.011, 5.909], [4.429, 8.938, 10.746], [5.602, 4.932, 5.998], [1.937, 6.441, 5.756], [1.299, 7.291, 9.781], [5.473, 0.71, 6.646], [6.618, 3.847, 14.555], [7.048, 4.171, 8.051], [5.303, 1.99, 16.653], [9.766, 10.467, 7.762], [8.76, 0.286, 10.121], [5.656, 7.985, 10.135], [3.792, 9.628, 9.431], [3.013, 0.602, 9.414], [4.868, 3.502, 9.44], [9.167, 3.688, 12.49], [3.003, 5.303, 5.218], [2.064, 6.485, 7.381], [8.675, 0.174, 11.722], [9.706, 4.049, 15.998], [2.106, 3.087, 9.274], [7.358, 5.226, 15.096], [3.913, 1.186, 6.49], [6.794, 6.774, 10.964], [6.397, 4.008, 9.543], [4.902, 10.099, 11.765], [1.699, 6.302, 12.139], [9.46, 9.825, 6.272], [6.29, 5.452, 10.261], [7.665, 1.368, 8.104], [1.809, 9.397, 6.014], [7.907, 7.481, 9.968], [6.841, 5.403, 6.996], [6.835, 9.361, 8.023], [6.707, 6.728, 12.494], [0.656, 3.173, 10.051], [6.793, 7.977, 8.878], [0.389, 10.054, 5.488], [3.007, 0.001, 5.781], [4.004, 0.962, 12.04], [3.948, 2.685, 5.772], [3.387, 4.079, 9.091], [1.074, 7.456, 8.217], [0.328, 6.162, 5.451], [9.141, 1.09, 8.778], [9.542, 6.713, 6.329], [2.477, 0.59, 12.575], [3.537, 4.511, 7.545], [3.8, 1.488, 10.525], [4.693, 1.827, 13.158], [0.442, 4.804, 10.194], [3.166, 1.264, 7.936], [1.465, 8.93, 7.576], [0.771, 2.55, 11.518], [3.62, 7.856, 11.573], [2.218, 7.992, 5.252], [7.847, 9.485, 12.364], [7.766, 3.079, 12.067], [8.254, 5.712, 6.216], [1.55, 0.258, 10.084], [6.946, 0.243, 7.152], [1.221, -0.02, 11.688], [9.709, 8.65, 22.142], [2.706, 2.152, 20.573], [7.954, 4.556, 22.568], [7.958, 0.742, 21.053], [9.704, 2.154, 20.57], [4.456, 0.742, 21.056], [4.406, 5.272, 17.128], [8.093, 0.698, 18.762], [2.706, 7.4, 20.556], [0.957, 9.794, 22.574], [8.979, 8.954, 17.368], [7.96, 9.798, 22.574], [9.708, 4.873, 20.754], [6.208, 8.651, 22.146], [6.206, 10.127, 20.764], [0.959, 5.988, 21.036], [2.821, 8.067, 14.062], [10.308, 1.056, 16.691], [4.454, 9.798, 22.579], [0.876, 8.806, 18.62], [9.712, 7.4, 20.554], [2.708, 3.406, 22.154], [6.207, 3.409, 22.149], [7.955, 2.112, 22.525], [2.48, 2.725, 18.519], [9.706, 3.406, 22.152], [9.709, 10.127, 20.758], [2.736, 4.073, 16.766], [4.708, 0.094, 17.126], [8.18, 4.984, 17.161], [4.459, 2.11, 22.53], [5.392, 8.683, 13.983], [6.264, 6.936, 14.474], [0.957, 0.741, 21.052], [9.748, 2.086, 18.405], [5.049, 6.732, 15.97], [0.957, 7.352, 22.512], [9.77, 7.461, 18.547], [0.958, 4.55, 22.57], [0.989, 5.119, 15.836], [4.291, 3.652, 18.747], [1.765, 4.026, 14.423], [6.207, 4.874, 20.748], [7.96, 7.358, 22.507], [6.202, 2.153, 20.569], [2.709, 4.87, 20.756], [2.524, 7.507, 18.462], [7.958, 5.991, 21.034], [6.619, 10.054, 16.729], [4.459, 4.555, 22.57], [8.209, 6.131, 18.829], [2.707, 8.649, 22.144], [1.03, 1.021, 18.978], [9.649, 8.242, 15.486], [0.953, 2.107, 22.526], [4.155, 6.344, 18.764], [10.229, 0.299, 12.17], [5.052, 4.041, 14.974], [6.209, 7.403, 20.555], [9.116, 10.192, 14.821], [0.68, 3.505, 18.343], [3.225, 9.266, 17.657], [1.025, 9.094, 15.758], [8.136, 3.283, 18.244], [4.461, 7.357, 22.507], [7.747, 8.063, 14.915], [5.999, 2.683, 18.45], [2.707, 10.125, 20.76], [0.929, 6.277, 18.911], [4.671, 0.984, 18.933], [4.458, 5.989, 21.035], [1.374, 10.274, 17.362], [6.596, 3.803, 12.917], [7.896, 10.08, 17.67], [3.356, 2.528, 14.973], [7.625, 2.644, 15.012], [6.925, 10.331, 14.311], [10.208, 2.101, 14.228], [1.284, 8.895, 12.038], [2.3, 6.71, 16.539], [6.23, 4.545, 17.428], [4.002, 9.098, 14.448], [1.783, 7.703, 15.298], [2.695, 1.364, 16.977], [0.548, 6.847, 14.696], [9.189, 3.044, 14.944], [4.071, -0.043, 15.166], [9.996, 0.897, 15.159], [10.383, 2.769, 12.792], [9.67, 6.509, 16.734]]}, "run_times": ["melt and quench of 2 cells with the learned potential PET-MAD, 64 runs (162 atoms): 2,350 to 7,315 s each on 4 vCPUs (AMD EPYC, Intel Xeon).", "r²SCAN relaxation, 128 runs (162 atoms): 141 to 1,270 s each on 16 vCPUs (AMD EPYC, Intel Xeon).", "HSE06 single point, 4 runs (162 atoms): 645 to 1,052 s each on 16 vCPUs (AMD EPYC, Intel Xeon)."]}